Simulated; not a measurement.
{"property": "binding energies and charge levels of a defect pair", "host": "β-Ga₂O₃", "formula": "Ga2O3", "space_group": "C2/m", "defect": "S on a site of O next to S on a site of O", "symbol": "S_O–S_O", "method": "The defects' values and the gaps are calculated by DFT, and not measured. The main ones are the hybrid HSE06's, with PBE0's and r²SCAN's beside them where those were obtained. The program is the DFT code, a plane-wave PAW code, at 420 eV, with one mean-value k-point in each supercell. In every functional the cell is held at r²SCAN's lattice, and the host's sites and the distances between them are r²SCAN's. At each charge r²SCAN relaxed many starts in the small cell (sites, bonds made or broken, spins and random moves), and the best of those in the main cell. HSE06 then relaxed the best few at the charges that might be stable, with further starts where a carrier might settle on one atom. PBE0, whose gap is wider, relaxed HSE06's lowest states again. Charged cells have Kumagai and Oba's correction (Phys. Rev. B 89, 195205), by our own code, with the static permittivity. Band edges are the perfect crystal's in the same functional, a hybrid's from a coarse mesh plus r²SCAN's change to a fine one, and they aren't shifted to the measured gap. As a check of the size, r²SCAN's lowest structures were relaxed again in the large cell. There is no spin–orbit coupling, dispersion term or vibrational energy. Each run's spin is collinear and fixed. Open shells with no net spin were tried only on dangling bonds in a covalent crystal, or where some moments had turned over by themselves. Holes on separate anions were mostly tried only with parallel spins, so their net spin is undecided.", "known_error": "Against 60 measured levels of pairs, most of them in Si and none a deep one in an oxide, this method's HSE06 missed by 0.09 eV on average and by at most 0.42, so close levels or spins may be in the wrong order, and 14 of the 60 came out metastable or at or beyond a band's edge. Against 18 measured binding energies HSE06 missed by 0.21 eV on average and by at most 0.74, nearly always binding too strongly. Other functionals' values weren't checked against measurements. Levels in wide-gap oxides and nitrides are probably less sure, since they move with the share of exact exchange. The large cell moved about 95% of r²SCAN's levels and bindings by 0.09 eV or less, though it tends to move a layered host's further. Searching 61 defects again, with three times the random moves, found a lower state in HSE06 for 5 of them, by 0.2 to 0.5 eV, and at 7 of 183 stable charges.", "definitions": "The two parts are nearest neighbours of their kinds of site, and an interstitial lies beside its partner or on an atom beside it. A binding energy is the separate parts' energy less the pair's, so it's positive where they attract. At a fixed charge the parts share it in the cheapest way that their counted states allow, which may leave a hole (h⁺) or an electron (e⁻) to the crystal. At a given Fermi level each has its own stable charge, and electrons come and go at that level. A neutral defect is the lowest of its neutral state and its charged ones with their carriers given to the crystal, at the band's edge or self-trapped. Each charge has the lowest sites, shape and spin that were found for it, so a level may join states on unlike sites. Levels are thermodynamic. Stable charges, structures and unlabelled values are HSE06's. A level at or just beyond an edge is of a localised state, and may lie inside the real gap, above all where HSE06's is too narrow. Another functional's values are for the same charges, from its own valence band, and may lie outside its own gap. They're left out where no such state was obtained in it, or its lowest isn't counted. A state isn't counted if a carrier has over 30% of its weight spread on the far half of the atoms, so shallow, hydrogen-like levels are missing, and such a donor or acceptor shows as charged across the gap. Nor is one in which the host breaks down at an extreme charge, by joining its anions with more holes than the parts bring or by further atoms leaving their sites, though most that have a milder charge's shape do count, as do most pairs with v_O at +2. Such states weren't searched in full. A state's energy is its cell's less the perfect cell's, with its electrons exchanged at the valence band's top and no reservoir for its atoms. Its nearest atoms are in Å from its middle. An atom's moment is the spin in its share of the cell, which can be a neighbour's dangling bond's. A small v is a vacancy.", "notes_with_values_in_HSE06_unless_they_name_another_method": ["Some of these results are doubtful; see the notes after them."], "band_gap_eV": {"HSE06": 4.18, "PBE0": 4.9, "r2SCAN": 3.03}, "binding_energies": {"at_fixed_charge": [{"reaction": "S_O(+2) + S_O(+2) → S_O–S_O(+4)", "doubt": "Undecided, since in HSE06 it would move by +0.4 eV with the rearranged states that aren't counted.", "binding_eV": {"HSE06": -0.62, "PBE0": -0.63}}, {"reaction": "S_O(0) + S_O(+2) → S_O–S_O(+2)", "binding_eV": {"HSE06": 1.08, "PBE0": 1.08, "r2SCAN": 1.16, "r2SCAN_in_the_large_cell": 1.17}}, {"reaction": "S_O(0) + S_O(0) → S_O–S_O(0)", "binding_eV": {"HSE06": -0.04, "PBE0": -0.04, "r2SCAN": -0.05, "r2SCAN_in_the_large_cell": -0.02}}], "by_fermi_level_in_HSE06": [{"fermi_level": "the host's own trapped hole's", "reaction": "S_O(+4) + S_O(+4) + 4 e⁻ → S_O–S_O(+4)", "doubt": "Undecided, since in HSE06 it would move by -2.8 eV with the rearranged states that aren't counted.", "binding_eV": {"HSE06": -4.4}}, {"fermi_level": "mid-gap", "reaction": "S_O(0) + S_O(0) → S_O–S_O(+2) + 2 e⁻", "binding_eV": {"HSE06": 0.0}}, {"fermi_level": "the conduction band's bottom", "reaction": "S_O(0) + S_O(0) → S_O–S_O(0)", "binding_eV": {"HSE06": -0.04}}], "between_neutral_defects_in_HSE06": {"binding_eV": {"HSE06": -0.04}, "with_their_carriers_in_the_crystal": []}, "further_apart_in_r2SCAN": {"charge": 0, "about": "Some pairings beyond nearest neighbours, on the nearest pair's kinds of site, each relaxed once at its spin, with no search. A negative energy means that it's bound more strongly.", "pairings": [{"sites_apart_Å": 3.92, "energy_above_the_nearest_pair_eV": {"r2SCAN": -0.06}}]}}, "stable_charges_in_HSE06": [4, 2, 0], "charge_transition_levels": [{"transition": "(+4/+2)", "above_valence_band_eV": {"HSE06": 0.7, "PBE0": 1.08}, "below_conduction_band_in_HSE06_eV": 3.49}, {"transition": "(+2/0)", "above_valence_band_eV": {"HSE06": 2.11, "PBE0": 2.5, "r2SCAN": 1.24, "r2SCAN_in_the_large_cell": 1.24}, "below_conduction_band_in_HSE06_eV": 2.07}], "levels_of_metastable_charges_between": [{"transition": "(+4/+3)", "above_valence_band_eV": {"HSE06": 0.98}, "below_conduction_band_in_HSE06_eV": 3.2}, {"transition": "(+3/+2)", "above_valence_band_eV": {"HSE06": 0.41, "r2SCAN": -0.27}, "below_conduction_band_in_HSE06_eV": 3.77}, {"transition": "(+2/+1)", "above_valence_band_eV": {"HSE06": 2.43, "r2SCAN": 1.47}, "below_conduction_band_in_HSE06_eV": 1.75}, {"transition": "(+1/0)", "above_valence_band_eV": {"HSE06": 1.79, "r2SCAN": 1.02}, "below_conduction_band_in_HSE06_eV": 2.39}], "parts_alone": {"S_O": {"stable_charges_in_HSE06": [4, 2, 0], "charge_transition_levels": [{"transition": "(+4/+2)", "above_valence_band_eV": {"HSE06": 1.18, "PBE0": 1.57, "r2SCAN": 0.25, "r2SCAN_in_the_large_cell": 0.26}, "below_conduction_band_in_HSE06_eV": 3.0}, {"transition": "(+2/0)", "above_valence_band_eV": {"HSE06": 1.55, "PBE0": 1.94, "r2SCAN": 0.64, "r2SCAN_in_the_large_cell": 0.64}, "below_conduction_band_in_HSE06_eV": 2.63}], "levels_of_metastable_charges_between": [{"transition": "(+4/+3)", "above_valence_band_eV": {"HSE06": 1.83, "r2SCAN": 0.7}, "below_conduction_band_in_HSE06_eV": 2.35}, {"transition": "(+3/+2)", "above_valence_band_eV": {"HSE06": 0.53, "r2SCAN": -0.2}, "below_conduction_band_in_HSE06_eV": 3.65}, {"transition": "(+2/+1)", "above_valence_band_eV": {"HSE06": 2.06, "PBE0": 2.45, "r2SCAN": 0.9, "r2SCAN_in_the_large_cell": 0.9}, "below_conduction_band_in_HSE06_eV": 2.13}, {"transition": "(+1/0)", "above_valence_band_eV": {"HSE06": 1.05, "PBE0": 1.43, "r2SCAN": 0.38, "r2SCAN_in_the_large_cell": 0.38}, "below_conduction_band_in_HSE06_eV": 3.14}]}}, "states": [{"method": "HSE06", "charge": 4, "stable_for_fermi_levels_eV": [0.0, 0.7], "net_spin_μB": 0, "structure": "One S lies 0.32 Å from a 4-fold site of O, with 4 Ga at 2.21 to 2.48 Å and 1 O at 2.72 Å. One S lies between the sites, with 2 O at 1.55 to 1.57 Å and 2 Ga at 2.37 to 2.41 Å. A 3-fold site of O is empty, 2.57 Å from the S and 1.37 Å from the S. Those two atoms are 3.40 Å apart. Of the host's other atoms, these have drawn apart: Ga–O from 1.94 to 2.87 Å, Ga–O from 1.94 to 2.59 Å, O–Ga from 1.94 to 2.70 Å and O–Ga from 1.94 to 2.56 Å.", "energy_eV": {"HSE06": -674.834}, "of_which_Kumagai_Oba_correction_eV": 2.727, "nearest_atoms": ["S 0.86 1.28 1.20", "S -0.19 -1.25 -0.80", "O 1.34 -1.25 -1.06", "O -0.57 -2.78 -0.85", "Ga -1.27 1.79 0.92", "Ga 2.58 1.48 -0.18", "Ga -1.24 -0.10 -2.64", "Ga -1.21 -1.50 1.32", "Ga 0.74 -0.09 3.10", "Ga 0.70 3.08 2.91"], "next_state_found": {"method": "HSE06", "higher_by_eV": {"HSE06": 0.21}, "net_spin_μB": 0, "structure": "One S lies 0.76 Å from a 3-fold site of O, with 1 O at 1.68 Å and 2 Ga at 2.24 to 2.40 Å. One S lies 0.61 Å from a 3-fold site of O, with 1 O at 1.64 Å and 3 Ga at 2.26 to 2.67 Å. Those two atoms are 3.00 Å apart. Of the host's other atoms, these have drawn apart: Ga–O from 1.94 to 2.91 Å and Ga–O from 1.94 to 3.09 Å."}}, {"method": "HSE06", "charge": 3, "stable_for_fermi_levels_eV": null, "net_spin_μB": 1, "structure": "One S lies 0.61 Å from a 3-fold site of O, with 1 S at 1.95 Å, 3 Ga at 2.37 to 2.73 Å and 6 O at 2.85 to 2.99 Å. One S lies 0.61 Å from a 3-fold site of O, with 1 S at 1.95 Å, 3 Ga at 2.37 to 2.73 Å and 6 O at 2.85 to 2.99 Å. Those two atoms are 1.95 Å apart. Its largest moments, in μB, are 0.36 on S and 0.36 on S.", "energy_eV": {"HSE06": -673.849}, "of_which_Kumagai_Oba_correction_eV": 1.704}, {"method": "HSE06", "charge": 2, "stable_for_fermi_levels_eV": [0.7, 2.11], "net_spin_μB": 0, "structure": "One S lies 0.55 Å from a 3-fold site of O, with 1 S at 2.04 Å, 3 Ga at 2.27 to 2.63 Å and 2 O at 2.91 Å. One S lies 0.55 Å from a 3-fold site of O, with 1 S at 2.04 Å, 3 Ga at 2.27 to 2.63 Å and 2 O at 2.91 Å. Those two atoms are 2.04 Å apart.", "energy_eV": {"HSE06": -673.438}, "of_which_Kumagai_Oba_correction_eV": 0.856, "nearest_atoms": ["S -0.79 0.56 0.32", "S 0.79 -0.56 -0.32", "Ga -1.86 0.73 -1.68", "Ga 1.86 -0.73 1.68", "Ga 1.64 0.93 -1.94", "Ga -1.64 -0.93 1.94", "Ga 1.57 -2.44 -1.98", "Ga -1.57 2.44 1.98"]}, {"method": "HSE06", "charge": 1, "stable_for_fermi_levels_eV": null, "net_spin_μB": 1, "structure": "One S lies 0.37 Å from a 3-fold site of O, with 3 Ga at 2.22 to 2.36 Å and 1 S at 2.44 Å. One S lies 0.37 Å from a 3-fold site of O, with 3 Ga at 2.22 to 2.36 Å and 1 S at 2.44 Å. Those two atoms are 2.44 Å apart. Its largest moments, in μB, are 0.36 on S and 0.36 on S.", "energy_eV": {"HSE06": -671.007}, "of_which_Kumagai_Oba_correction_eV": 0.28}, {"method": "HSE06", "charge": 0, "stable_for_fermi_levels_eV": [2.11, 4.18], "net_spin_μB": 0, "structure": "One S lies 0.42 Å from a 3-fold site of O, with 3 Ga at 2.18 to 2.32 Å and 1 O at 2.80 Å. One S lies 0.42 Å from a 3-fold site of O, with 3 Ga at 2.18 to 2.32 Å and 1 O at 2.80 Å. Those two atoms are 3.14 Å apart.", "energy_eV": {"HSE06": -669.214}, "of_which_Kumagai_Oba_correction_eV": 0, "nearest_atoms": ["S 0.00 -1.57 0.01", "S 0.00 1.57 -0.01", "Ga -0.96 1.54 -1.96", "Ga -0.96 -1.53 -1.96", "Ga -0.79 3.20 1.33", "Ga -0.79 -3.19 1.35", "Ga -0.84 0.00 1.49"]}], "search": {"charges_tried": [-2, -1, 0, 1, 2, 3, 4, 5, 6, 7, 8], "r2SCAN_relaxations_in_the_small_cell": 592, "r2SCAN_relaxations_in_the_main_cell": 58, "HSE06_relaxations": 31}, "host_crystal": {"lattice": "relaxed in r²SCAN", "primitive_cell_Å": ["0.0000 3.0389 0.0000", "-1.3883 0.0000 5.6397", "6.1273 -1.5195 0.0024"], "atoms_Å": ["Ga 0.7000 0.0000 1.6630", "Ga 4.0390 1.5195 3.9792", "Ga 3.9246 0.0000 1.0480", "Ga 0.8144 1.5195 4.5941", "O 1.1667 0.0000 3.4363", "O 3.5723 1.5195 2.2059", "O 2.0360 0.0000 0.3591", "O 2.7030 1.5195 5.2830", "O 5.0319 0.0000 4.2674", "O -0.2929 1.5195 1.3748"], "static_permittivity_in_r2SCAN_xx_yy_zz": [10.2, 10.4, 12.2], "supercells": {"small": {"atoms": 80, "nearest_image_Å": 9.5}, "main": {"atoms": 170, "nearest_image_Å": 12.6, "matrix": [[-2, -2, -1], [-4, 1, 0], [1, -1, -2]], "k_point": [0.23, -0.188, -0.083]}, "large": {"atoms": 340, "nearest_image_Å": 16.3}}}, "notes_on_the_results": {"notes_with_values_in_HSE06_unless_they_name_another_method": ["S_O–S_O(+4) has a charge correction of 2.7 eV, so its energy is less sure.", "S_O–S_O(+4) fits a point charge poorly, so its correction may be off by 0.2 eV, by a rough estimate.", "S_O–S_O(+4) has a state in which atoms of the host have joined or left their sites, which isn't counted, whether the host or a guest holds the further holes. It would lie under the less positive charges for a Fermi level below 0.91 eV. The state that is given lies 0.43 eV above it.", "S_O–S_O(+6) has a state in which atoms of the host have joined or left their sites, which isn't counted, whether the host or a guest holds the further holes. It would lie under the less positive charges for a Fermi level below 0.73 eV.", "S_O–S_O(+8) has a state in which atoms of the host have joined or left their sites, which isn't counted, whether the host or a guest holds the further holes. It would lie under the less positive charges for a Fermi level below 0.68 eV.", "S_O(+4) has a charge correction of 2.5 eV, so its energy is less sure.", "S_O(+4) has a state in which atoms of the host have joined or left their sites, which isn't counted, whether the host or a guest holds the further holes. It would lie under the less positive charges for a Fermi level below 1.31 eV. The state that is given lies 0.26 eV above it.", "S_O(+5) has a state in which atoms of the host have joined or left their sites, which isn't counted, whether the host or a guest holds the further holes. It would lie under the less positive charges for a Fermi level below 1.03 eV.", "S_O(+6) has a state in which atoms of the host have joined or left their sites, which isn't counted, whether the host or a guest holds the further holes. It would lie under the less positive charges for a Fermi level below 1.29 eV.", "In HSE06 the host traps a hole by itself, 0.24 eV from the band's edge, so a further one that a defect holds no more than 0.05 eV deeper isn't counted."]}, "run_times": ["search of many r²SCAN relaxations, four at a time, in the small cell, 12 runs (80 atoms): 536 to 1,713 s each on 16 vCPUs (AMD EPYC).", "r²SCAN relaxation, in the main cell, 60 runs: 52 to 472 s each on 8 vCPUs (AMD EPYC, Intel Xeon).", "HSE06 band edges, in the primitive cell (10 atoms): 16 s on 32 vCPUs (AMD EPYC).", "r²SCAN band edges, in the primitive cell, 2 runs (10 atoms): 4 to 44 s each on 32 vCPUs (AMD EPYC).", "HSE06 relaxation, in the main cell, 32 runs: 7 to 20 s each on one H100.", "r²SCAN relaxation, in the large cell: 58 s on 32 vCPUs (AMD EPYC).", "r²SCAN relaxation, in the large cell, 5 runs: 6 to 12 s each on one H100.", "PBE0 relaxation, in the main cell, 6 runs: 6 to 9 s each on one H100.", "PBE0 band edges, in the primitive cell (10 atoms): 13 s on 32 vCPUs (AMD EPYC)."]}